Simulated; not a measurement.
{"formula": "Cu3AuZn3", "space_group": "P-1", "property": "plasma frequency and Fermi velocity", "method": {"name": "r²SCAN", "program": "The DFT code and BoltzTraP2 26.3.1", "known_error": "In our tests on 28 metals, its plasma frequencies missed the measured ones by 13% in the median and were mostly too high, most of all in the magnets Fe and FeSn, at 1.7 and 2.6 times the measured."}, "notes": ["BoltzTraP2 interpolated the bands from 13487 irreducible k-points. The sums over the Fermi surface are at 300 K, without spin–orbit coupling. The plasma frequency is Drude's, unscreened. All electrons are taken to have one mean free path λ, which isn't calculated. Correlations that make electrons heavier are left out."], "structure": {"cell": {"a": 5.05, "b": 6.366, "c": 6.918, "alpha": 64.05, "beta": 70.17, "gamma": 74.42}, "sites": [["Cu", "2i", 0.0339, 0.0838, 0.1297], ["Cu", "2i", 0.2938, 0.2262, 0.7168], ["Cu", "2i", 0.4572, 0.8222, 0.9833], ["Au", "2i", 0.4008, 0.6222, 0.7216], ["Zn", "2i", 0.1229, 0.489, 0.145], ["Zn", "2i", 0.1731, 0.675, 0.4033], ["Zn", "2i", 0.2597, 0.0525, 0.4348]], "relaxed_in": "r²SCAN", "starting_structure": "a calculated one from the Alexandria database"}, "values": {"plasma_frequency_eV": 6.82, "rms_fermi_velocity_1e5_m_per_s": 9.28, "resistivity_times_mean_free_path_1e-16_ohm_m2": 10.5, "lowest_plasma_frequency_eV": 6.18, "highest_plasma_frequency_eV": 7.66, "resistivity_times_mean_free_path_along_best_axis_1e-16_ohm_m2": 8.87, "resistivity_times_mean_free_path_along_worst_axis_1e-16_ohm_m2": 12.2}, "ground_state": {"method": "r²SCAN", "program": "dft", "energy_above_hull_meV_per_atom": 33, "magnetic_order": "none"}, "notes_on_the_results": {"notes": ["The plasma frequency is 7.66 eV along [110], 6.55 at 29° from [1−10] and 6.18 at 15° from [01−1], with a root mean square of 6.82. On their own k-mesh, these sums have 0.28 states per eV and atom at the Fermi level.", "The resistivity times λ is 8.87 × 10⁻¹⁶ Ω m² at 3° from [110], 11.1 at 27° from [10−1] and 12.2 at 17° from [1−11], with a harmonic mean of 10.5."]}, "run_times": {"this_property": ["r²SCAN single point with band energies, 30 runs (14 atoms, 252 k-points): from 22 s (bands at 221 k-points) to 1.9 min (bands at 843 k-points) on 16 vCPUs, summing to 22 min.", "BoltzTraP2, band interpolation and Boltzmann transport, 3 runs (14 atoms): from 7 s (6 bands, 221 irreducible k-points) to 20 s (7 bands, 1,522 irreducible k-points) on 4 vCPUs (AMD EPYC), summing to 38 s.", "BoltzTraP2, band interpolation and Boltzmann transport, 2 runs (14 atoms, 7 bands): 56 s (4,694 irreducible k-points) and 9.8 min (13,487 irreducible k-points) on 32 vCPUs (Intel Xeon).", "Together these used 12 vCPU-hours."]}}